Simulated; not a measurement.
{"formula": "GaNb3O9", "space_group": "Pmc2_1", "property": "electric field gradients and quadrupole couplings", "method": {"name": "r²SCAN", "program": "dft", "known_error": "In our tests on 74 crystals, 83 quadrupole couplings of various elements lay typically 10% from the measured ones, and within 25% four times in five, though small ones can be far off."}, "notes": ["The gradients are for atoms at rest. Vzz is the tensor's principal value of largest size. A coupling is the size of eQVzz/h, for the isotope's tabulated quadrupole moment Q (Stone, IAEA, INDC(NDS)-0833, 2021). A site's number counts its element's sites in the structure's order.", "The remaining notes are on the crystal's structure and ground state.", "In a wide-gap oxide of Ti, V, Nb, Ta, Mo or W, the gap in r²SCAN is typically 0 to 15% below the measured edge of absorption, by our tests."], "caution": "Some of these results are doubtful; see the notes after them.", "values": {"sites": {"Ga": {"Vzz_1e21_V_per_m2": -8.7, "asymmetry": 0.14, "Vzz_axis": "at 32° to its shortest bond (to O)", "isotope": "69Ga", "quadrupole_coupling_size_MHz": 36.0, "highest_NQR_line_MHz": 18.0}, "Nb1": {"Vzz_1e21_V_per_m2": 6.49, "asymmetry": 0.54, "isotope": "93Nb", "quadrupole_coupling_size_MHz": 50.2, "highest_NQR_line_MHz": 8.17}, "Nb2": {"Vzz_1e21_V_per_m2": 13.7, "asymmetry": 0.5, "isotope": "93Nb", "quadrupole_coupling_size_MHz": 106, "highest_NQR_line_MHz": 17.3}, "O1": {"Vzz_1e21_V_per_m2": 6.42, "asymmetry": 0.53, "isotope": "17O", "quadrupole_coupling_size_MHz": 3.98, "highest_NQR_line_MHz": 1.14}, "O2": {"Vzz_1e21_V_per_m2": 6.47, "asymmetry": 0.59, "isotope": "17O", "quadrupole_coupling_size_MHz": 4.0, "highest_NQR_line_MHz": 1.13}, "O3": {"Vzz_1e21_V_per_m2": 2.24, "asymmetry": 0.82, "isotope": "17O", "quadrupole_coupling_size_MHz": 1.38, "highest_NQR_line_MHz": 0.377}, "O4": {"Vzz_1e21_V_per_m2": -5.98, "asymmetry": 0.81, "isotope": "17O", "quadrupole_coupling_size_MHz": 3.7, "highest_NQR_line_MHz": 1.01}, "O5": {"Vzz_1e21_V_per_m2": 3.28, "asymmetry": 0.48, "isotope": "17O", "quadrupole_coupling_size_MHz": 2.03, "highest_NQR_line_MHz": 0.584}, "O6": {"Vzz_1e21_V_per_m2": -1.54, "asymmetry": 0.73, "isotope": "17O", "quadrupole_coupling_size_MHz": 0.951, "highest_NQR_line_MHz": 0.263}}}, "structure": {"cell": {"a": 8.649, "b": 4.851, "c": 7.482}, "sites": [["Ga", "2a", 0, 0.0274, 0], ["Nb", "2b", 0.5, 0.0114, 0.1856], ["Nb", "4c", 0.1914, 0.488, 0.7612], ["O", "2a", 0, 0.2435, 0.3108], ["O", "2a", 0, 0.2571, 0.6676], ["O", "2b", 0.5, 0.1556, 0.9682], ["O", "4c", 0.1582, 0.3023, 0.9905], ["O", "4c", 0.3234, 0.2374, 0.6535], ["O", "4c", 0.3394, 0.2557, 0.3012]], "relaxed_in": "r²SCAN", "starting_structure": "a calculated one from the Open Quantum Materials Database"}, "ground_state": {"method": "r²SCAN", "program": "dft", "energy_above_hull_meV_per_atom": 90, "magnetic_order": "none"}, "notes_on_the_results": {"notes": ["Among the atoms of Ga, Vzz lies along 2 different directions.", "By Löwdin's projections, Ga's p orbital along the axis of Vzz holds 0.46 electrons, and the two across it 0.39 each on average. These counts move charge from anions to cations, so they compare only between sites with like neighbours, and to about 0.03 electron. In our tests an imbalance of under 0.2 electron followed the gradient poorly.", "Where the asymmetry is near 1, Vzz's sign and axis say little.", "The remaining notes are on the crystal's structure and ground state.", "The crystal's relaxation began in space group P2_1 with 26 atoms in the primitive cell, and ended within 0.03 Å of the higher symmetry of space group Pmc2_1."]}, "run_times": {"this_property": ["r²SCAN single point with electric field gradients (26 atoms, 144 k-points): 15 s on 16 vCPUs (AMD EPYC).", "r²SCAN single point (26 atoms, 144 k-points): 24 s on 16 vCPUs (AMD EPYC).", "Together these used 10 vCPU-minutes."]}}